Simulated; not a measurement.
{"fragment": "H2", "formula": "H2", "face": "Mo(111)", "about": "Part of a network of reactions for the thermal atomic layer deposition of Mo on itself. The slab was cut from the crystal at rev-vdW-DF2's lattice (a = 3.149 Å), and is 9.7 Å thick, with its lowest 50% of atoms held. In rev-vdW-DF2 its surface energy is 8% above that of the lowest face that was tried, (110). In rev-vdW-DF2's tests of this slab with Cl, CO and an adatom, a finer k-mesh than the energies' moved an energy of adsorption by up to 0.03 eV (1.5%), a wider cell (where the site was the same) by 0.010 eV (0.6%), and more held layers by 0.06 eV (3.7%), where the percentages are of those energies' mean size.", "method": "Plane-wave PAW DFT. rev-vdW-DF2 made the structures and vibrations, from starts that learned potentials proposed, and r²SCAN+rVV10, optB88-vdW and RPBE are single points on those structures. optB88-vdW is close kin to rev-vdW-DF2, so their agreement shows little, and RPBE has no dispersion, so it binds large fragments too weakly. A star marks what is adsorbed. Each fragment is alone in its cell on a clean face, where a film that grows is crowded and rough. Energies are electronic, with no zero-point energy unless they say so. The slab is Mo84, with its lowest 42 atoms held, in a cell of 1.20 nm² by 25 Å, with a dipole correction. Its k-mesh is 2×2 shifted for structures and 3×3 shifted for energies, which are extrapolated from a Gaussian smearing of 0.2 eV. Each energy had a search for lower electronic states. rev-vdW-DF2's also tested for a magnet, and the other methods have spin only where it found one. Free molecules and solids were relaxed in rev-vdW-DF2 too, in cells and meshes of their own, and each method has one cutoff for them and the slab. Atoms count as bonded within 1.22 times the sum of their covalent radii plus 0.1 Å, and hollows of different stacking aren't told apart. Wavenumbers are with the slab held still, so by the reduced mass the stretch of a bond to one of its atoms is too low, by up to about half where that atom is much the lighter.", "search": "The learned potential PET-MAD relaxed 40 starts, which were made by bringing the free molecule down onto the face, and as that could put its centre on the slab, 24 more that were docked. It then tried 16 changes to the lowest. Another learned potential relaxed 48 more starts. DFT relaxed 4 of the proposed structures.", "known_errors": ["Against 9 binding energies of H, O and small molecules on Ru, Rh and Ir, derived from measurements, the mean absolute error was 0.33 eV (29% of the mean size) in rev-vdW-DF2, 0.49 (43%) in r²SCAN+rVV10, 0.33 (29%) in optB88-vdW and 0.29 (25%) in RPBE. In rev-vdW-DF2, all of them were too strong. RPBE's error is mostly that of NH₃ and two alkanes, which it binds too weakly or not at all. In rev-vdW-DF2, 7 differences between them of over 0.2 eV (0.61 on average) were 25% off, and 100% had the right sign. So rev-vdW-DF2 missed our pass mark (0.2 eV and 25%, with differences under 50% off and 85% right in sign). Trends between faces are barely tested. No measured case had a halogen, a precursor or a large ligand, or was on Mo or a compound.", "A random 75 early fragments were searched again, about three times as hard and from another seed. In rev-vdW-DF2 that found a state over 0.1 eV lower (3% of a mean formation energy) in 6 of them, by at most 0.8 eV. The larger ones among them had had about 50 to 65 starts on PET-MAD, where later ones have 112."], "first_starts_that_became_something_else_on_PET-MAD": {"2 H*": 1}, "adsorption_energy_eV": {"reaction": "H2(g) → H2*", "rev-vdW-DF2": -0.22, "r²SCAN+rVV10": -0.3, "optB88-vdW": -0.19, "RPBE": -0.03, "range": "0.27 eV, 146% of their mean size (0.11 eV without RPBE)", "signs": "too near zero to tell"}, "desorption": {"about": "Whole, by detailed balance with an ideal gas, assuming that every collision sticks with no barrier, on 15 sites a nm². It may react sooner. The adsorbate's atoms vibrate harmonically on a rigid slab, with imaginary modes and those under 50 cm⁻¹ raised to that, which understates the entropy of what is loosely bound.", "°C": [200, 300, 400], "rev-vdW-DF2_zero_point_change_on_adsorbing_eV": 0.09, "free_energy_of_adsorption_at_10_Pa_eV": {"rev-vdW-DF2": [0.72, 0.91, 1.11], "r²SCAN+rVV10": [0.64, 0.83, 1.02], "optB88-vdW": [0.76, 0.95, 1.14]}, "log10_rate_constant_per_s": {"rev-vdW-DF2": [12.4, 12.8, 13.0], "r²SCAN+rVV10": [11.6, 12.0, 12.3], "optB88-vdW": [12.8, 13.0, 13.2], "range": [1.2, 1.0, 0.9]}, "unbound_at_this_structure_or_too_weakly_bound_for_a_rate_in": ["RPBE"]}, "in_rev-vdW-DF2": {"bonded": "H to 1 Mo (×2)", "bonds_to_the_slab_Å": {"H1–Mo(s)": [1.97], "H2–Mo(s)": [1.98]}, "own_bonds_Å": {"H1–H2": 0.85}, "bader_charge_e": -0.16, "bader_charges_e": {"H1": -0.11, "H2": -0.05}, "work_function_eV": {"clean": 4.27, "with_it": 4.22}, "d_band_centre_of_the_bonded_atoms_when_clean_eV": -0.09, "largest_move_of_a_slab_atom_Å": 0.1, "wavenumbers_cm-1": "108 335 512 759 1314 2717", "poses_and_their_eV_above_it_on_the_structures_mesh": [["H to 1 Mo (×2)", 0.0], ["H to 1 Mo (×2)", 0.02]], "structure_Å": "H1 0.00 0.00 1.91; H2 -0.47 -0.54 1.44; Mo(s) 0.50 0.51 0.07"}, "run_times": ["a search for a fragment's poses with the learned potential PET-MAD (86 atoms): 162 s on 16 vCPUs (AMD EPYC).", "relaxations with a learned potential, and not DFT (86 atoms): 6 s on one shared H100.", "rev-vdW-DF2 relaxation of a slab, 5 runs (84 to 86 atoms): 71 to 446 s each on 16 vCPUs (AMD EPYC, Intel Xeon).", "rev-vdW-DF2 single point on a slab, with a search for lower electronic states, 3 runs (84 to 86 atoms): 55 to 1,029 s each on 16 vCPUs (AMD EPYC, Intel Xeon).", "r²SCAN+rVV10 single point on a slab, with a search for lower electronic states, 2 runs (84 to 86 atoms): 157 to 183 s each on 16 vCPUs (AMD EPYC).", "optB88-vdW single point on a slab, with a search for lower electronic states, 2 runs (84 to 86 atoms): 81 to 83 s each on 16 vCPUs (AMD EPYC, Intel Xeon).", "RPBE single point on a slab, with a search for lower electronic states, 2 runs (84 to 86 atoms): 64 to 168 s each on 16 vCPUs (AMD EPYC, Intel Xeon).", "rev-vdW-DF2 force constants of an adsorbate by finite differences in the DFT code (86 atoms): 329 s on 16 vCPUs (Intel Xeon)."]}